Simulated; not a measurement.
{"formula": "ZnO", "space_group": "P6_3mc", "property": "electronic permittivity and Born charges", "method": {"name": "HSE06 perturbation theory, with the ions held, on the structure from r²SCAN", "program": "dft", "known_error": "In our tests of HSE06 on 19 crystals without moments, the electronic permittivity was typically 2% from the measured one, and at worst 35% too low."}, "notes": ["The indices and the reflectance, at normal incidence, hold well below the gap and above the vibrations, and the polarisability is by Clausius and Mossotti's relation. A single permittivity is a mean over directions, and the single index and the reflectance follow from the mean electronic permittivity. The principal indices are listed lowest first, and the birefringence is their spread.", "Tensors have x along a and y in the plane of a and b, and a Born tensor is that of the atom at its site's listed position, with a row for each direction of the field. An element's sites are numbered in the structure's order.", "The structure's stability wasn't tested in HSE06.", "The remaining notes are on the crystal's structure and ground state.", "A crystal with this formula and space group has been made, but this one began from another, predicted structure, and needn't have the same arrangement of atoms.", "The gap of an oxide of Zn, Cd, In or tetravalent Sn in r²SCAN is often half the real one."], "caution": "Some of these results are doubtful; see the notes after them.", "structure": {"cell": {"a": 3.226, "c": 10.473}, "sites": [["Zn", "2a", 0, 0, 0], ["Zn", "2b", "1/3", "2/3", 0.2502], ["O", "2a", 0, 0, 0.1887], ["O", "2b", "1/3", "2/3", 0.4385]], "relaxed_in": "r²SCAN", "starting_structure": "a calculated one from the Open Quantum Materials Database"}, "values": {"electronic_permittivity": 3.76, "refractive_index": 1.94, "principal_refractive_indices": [1.937, 1.937, 1.945], "birefringence": 0.008, "reflectance_below_the_gap": 0.102, "electronic_polarisability_Å3_per_formula_unit": 2.7, "electronic_permittivity_tensor": [[3.75, 0, 0], [0, 3.75, 0], [0, 0, 3.78]], "born_charges_e": [{"site": "Zn1", "mean": 2.09, "tensor": [[2.07, 0, 0], [0, 2.07, 0], [0, 0, 2.14]]}, {"site": "Zn2", "mean": 2.09, "tensor": [[2.09, 0, 0], [0, 2.09, 0], [0, 0, 2.08]]}, {"site": "O1", "mean": -2.09, "tensor": [[-2.08, 0, 0], [0, -2.08, 0], [0, 0, -2.12]]}, {"site": "O2", "mean": -2.09}]}, "measured": ["Measured on ZnO (wurtzite, P63mc): electronic permittivity 3.7 (298 K).", "Measured on ZnO (wurtzite, P63mc): electronic permittivity 4.", "Measured on ZnO (hexagonal, P63mc): refractive index 2.02 (anisotropic).", "Measured on ZnO (wurtzite, P63mc): refractive index 2.029 (one of two listed values).", "Measured on ZnO (hexagonal, P63mc): size of the birefringence 0.016 (at 589 nm).", "Measured on ZnO (zincite, P63mc): size of the birefringence 0.016 (at 589 nm, uniaxial positive)."], "ground_state": {"method": "r²SCAN", "program": "dft", "energy_above_hull_meV_per_atom": 0, "magnetic_order": "none"}, "notes_on_the_results": {"notes": ["Where the gap without exact exchange is narrow or closed, as it is here, HSE06's electronic permittivity can be far off."]}, "run_times": {"this_property": ["HSE06 single point (8 atoms, 147 k-points): 14 s on 16 vCPUs (AMD EPYC).", "HSE06 DFPT permittivity and Born charges with their ground state (8 atoms, 147 k-points, 256-point k-mesh for the field's response in a reduced basis, 576-point k-mesh for the sum of the electric susceptibility, 32-point k-mesh for the exact exchange in that response): 6.7 min on 16 vCPUs (AMD EPYC).", "Together these used 1.8 vCPU-hours."]}}